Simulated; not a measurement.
{"formula": "Na4ScNp3S8", "space_group": "R-3m", "property": "band gap", "method": {"name": "HSE06, without phonons or spin–orbit coupling", "program": "dft", "known_error": "We have no test on such magnets, and in our tests on four magnetic dioxides of actinides HSE06 missed the measured gap by 0.3 eV on average."}, "notes": ["Whether the gap is direct is left open, since the calculated cell is nearly 4 copies of a smaller one, whose bands it folds together.", "HSE06 with spin–orbit coupling isn't set up here for magnets.", "Spin–orbit coupling, which is left out, splits a partly filled f shell, and may change this gap markedly.", "The remaining notes are on the crystal's structure and ground state.", "A partly filled 5f shell has several states in r²SCAN, and a calculation can end in one that is up to 0.1 eV per atom above the lowest, with another gap and another ranking of the magnetic orders.", "The ground state's moments on neptunium are the spins alone, without the orbital moments that spin–orbit coupling brings. The real moments on neptunium, and their order, may be quite different, or they may vanish.", "r²SCAN puts the filled 5f levels of neptunium too high and the empty ones too low, so the real gap may be much wider than r²SCAN's.", "The ground state's two gaps alone don't show whether spin–orbit coupling has inverted the bands.", "r²SCAN can choose the wrong magnetic order, or give one to a crystal that really has none."], "caution": "The crystal's structure or ground state is in some doubt; see the notes after the results.", "structure": {"cell": {"a": 8.046, "c": 19.771}, "sites": [["Na", "3a", 0, 0, 0], ["Na", "9e", 0.5, 0, 0], ["Sc", "3b", 0, 0, 0.5], ["Np", "9d", 0.5, 0, 0.5], ["S", "6c", 0, 0, 0.2448], ["S", "18h", 0.1582, 0.8418, 0.5753]], "relaxed_in": "r²SCAN", "starting_structure": "a calculated one from the Alexandria database"}, "values": {"band_gap_eV": 1.12, "gap_type": null, "least_direct_gap_eV": null, "band_gap_with_spin_orbit_eV": null}, "ground_state": {"method": "r²SCAN", "program": "dft", "energy_above_hull_meV_per_atom": 14, "band_gap_eV": 0.36, "band_gap_with_spin_orbit_eV": 0.15, "magnetic_order": "ferromagnetic", "kind_of_order_is_decided_in_this_method": false}, "notes_on_the_results": {"notes": ["The remaining notes are on the crystal's structure and ground state.", "The magnetic order is undecided, since the lowest states are too close to rank with confidence.", "The gap depends on the order: in r²SCAN and on the same k-points, another state, with opposed spins and no net moment, has a gap that is 0.12 eV wider.", "A run with spin–orbit coupling can settle in several states, so it was started both afresh and from the saved density of a run without the coupling. The start from the density gives the values with the coupling, since it ended 11 meV per Np atom below the fresh start, which had a gap of 0.07 eV. These starts can't rule out a still lower state. Each run that read the density was on the DFT code, and its time includes a repeat of the run that saved it."]}, "run_times": {"this_property": ["HSE06 single point with band energies, 2 runs (16 atoms, 3×3×3 k-mesh, bands at 3 k-points, spin-polarised): 6.3 to 8.4 min each on 16 vCPUs (Intel Xeon).", "PBEsol+U single point, 2 runs (16 atoms, 2×2×2 k-mesh, spin-polarised): 13 s to 2.7 min each on 4 vCPUs (Intel Xeon).", "PBEsol+U search for the lowest filling of the orbitals (16 atoms, 2×2×2 k-mesh, spin-polarised, light settings): 1.9 min on 4 vCPUs (Intel Xeon).", "Together these used 4.3 vCPU-hours."]}}